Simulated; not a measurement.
{"formula": "Ca6Pd5Pt", "space_group": "Cmmm", "property": "plasma frequency and Fermi velocity", "method": {"name": "r²SCAN", "program": "The DFT code and BoltzTraP2 26.3.1", "known_error": "In our tests on 28 metals, its plasma frequencies missed the measured ones by 13% in the median and were mostly too high, most of all in the magnets Fe and FeSn, at 1.7 and 2.6 times the measured."}, "notes": ["BoltzTraP2 interpolated the bands from 6942 irreducible k-points. The sums over the Fermi surface are at 300 K, without spin–orbit coupling. The plasma frequency is Drude's, unscreened. All electrons are taken to have one mean free path λ, which isn't calculated. Correlations that make electrons heavier are left out."], "structure": {"cell": {"a": 4.948, "b": 14.852, "c": 6.98}, "sites": [["Ca", "4k", 0, 0, 0.2541], ["Ca", "8n", 0, 0.3351, 0.2514], ["Pd", "2b", 0.5, 0, 0], ["Pd", "4i", 0, 0.1671, 0], ["Pd", "4j", 0, 0.1699, 0.5], ["Pt", "2c", 0.5, 0, 0.5]], "relaxed_in": "r²SCAN", "starting_structure": "a calculated one from the Alexandria database"}, "values": {"plasma_frequency_eV": 3.82, "rms_fermi_velocity_1e5_m_per_s": 6.17, "resistivity_times_mean_free_path_1e-16_ohm_m2": 22.4, "lowest_plasma_frequency_eV": 3.79, "highest_plasma_frequency_eV": 3.84, "resistivity_times_mean_free_path_along_best_axis_1e-16_ohm_m2": 21.2, "resistivity_times_mean_free_path_along_worst_axis_1e-16_ohm_m2": 23.0}, "ground_state": {"method": "r²SCAN", "program": "dft", "energy_above_hull_meV_per_atom": 14, "magnetic_order": "none"}, "notes_on_the_results": {"notes": ["The plasma frequency is 3.84 eV along c, 3.83 along a and 3.79 along b, with a root mean square of 3.82. On their own k-mesh, these sums have 0.31 states per eV and atom at the Fermi level.", "The resistivity times λ is 21.2 × 10⁻¹⁶ Ω m² along c, 23.0 along a and 23.0 along b, with a harmonic mean of 22.4."]}, "run_times": {"this_property": ["r²SCAN single point with band energies, 19 runs (12 atoms, 200 k-points): from 12 s (bands at 70 k-points) to 51 s (bands at 972 k-points) on 16 vCPUs (AMD EPYC), summing to 11 min.", "BoltzTraP2, band interpolation and Boltzmann transport, 5 runs (12 atoms, 7 bands): from 5 s (70 irreducible k-points) to 38 s (2,498 irreducible k-points) on 4 vCPUs (Intel Xeon), summing to 68 s.", "BoltzTraP2, band interpolation and Boltzmann transport (12 atoms, 7 bands, 6,942 irreducible k-points): 2.3 min on 32 vCPUs (Intel Xeon).", "Together these used 4.3 vCPU-hours."]}}